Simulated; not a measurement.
{"subject": "Segregation of Au in place of Si, at charge 0, to the Σ7 (321)[-111] symmetric tilt boundary of Si (diamond)", "series": ["Guests in place of Si at the Σ7 (321)[-111] symmetric tilt boundary of Si (diamond), in which the guest or its charge changes", "Au in place of Si, at charge 0, at the grain boundaries of Si (diamond), in which the boundary changes"], "method": "Plane-wave PAW r²SCAN, at a cutoff of 420 eV, with no spin–orbit coupling, zero-point energy or entropy. The periodic cell has 252 sites and one guest for every 1.66 nm² of the boundary, 12.2 Å from its images. Its size is fixed, and its second boundary is 15.3 Å away. The learned potential PET-MAD proposed forms at the boundary from 78 starts. r²SCAN relaxed 10 of those forms, mostly the likeliest to be lowest, and then 9 distortions of its lowest. The perfect crystal, in a cell of 216 sites, was searched likewise. Throughout, the perfect crystal included, the guest replaces one Si atom. It may prefer another sort of site, which isn't compared here. A guest beside a vacancy wasn't tried, and a large one may lie lower there. Relaxations ran to 0.015 eV/Å, looser than the program's default, on 3 k-points with a Gaussian smearing of 0.01 eV. Each energy is a single point, with a search for lower electronic states, extrapolated to no smearing. The other cells' meshes are about as dense. The other methods are such single points on r²SCAN's lowest structures, scaled to their own volume of Si: HSE06 (330 eV, lengths × 0.999), DD-PBE0 (330 eV, lengths × 1.0024) and PBEsol (330 eV, lengths × 0.9978). DD-PBE0 is the dielectric-dependent hybrid, with 8.5% of exact exchange, from r²SCAN's ε∞ of the crystal. The hybrids' search is the program's lighter one, without its test of stability. Levels are one-electron energies, averaged over the k-points and counted from the perfect crystal's valence edge in the same method. Up to four near the gap are listed, if they lie in it or have a fifth of their weight near the guest. Neighbours are an element's atoms up to 1.25 times as far as its nearest. A Bader charge is left out where the program warned that the basins are ill-defined. A segregation energy is a form's energy less that of the guest's lowest form in the perfect crystal, so a negative one means that the boundary binds it. Whether the guest would dissolve or precipitate isn't tested.", "known_errors": "In our tests on 11 cases in semiconductors, twice the area moved the lowest segregation energy by 0.02 eV on average (5% of the mean size, and at most 0.15 eV). Harder searches on other potentials found a form over 0.05 eV lower, in the bulk or at the boundary, in none of 20 random cases.", "lab_check": "Too few measurements could be compared to pass or fail our segregation energies in semiconductors. The mean error of r²SCAN was 0.62 eV for 3 enthalpies in polycrystalline Si (52% of their size, with all of ours too weakly bound). The median of three of our higher-energy boundaries stood for a polycrystal.", "clean_boundary": {"method": "r²SCAN", "crystal": "diamond", "sigma": 7, "disorientation_deg": 38.21, "energy_J_m2": 0.729, "excess_volume_A": 0.06, "work_of_separation_J_m2": 2.62, "roomiest_hole_radius_A": 2.76, "roomiest_hole_radius_in_the_bulk_A": 2.36, "repeat_in_coincidence_cells": 1, "found_by": "A search of 673 trials on interatomic potentials, ranked by the learned PET-MAD, varied the grains' slide, the boundary's number of atoms and its repeat, at the crystal's composition. r²SCAN relaxed the lowest candidates, and this is the lowest of those that ended soundly, or the simplest that ties with it."}, "gap_of_the_perfect_crystal_eV": {"r²SCAN": 0.77, "HSE06": 1.13, "DD-PBE0": 0.99, "PBEsol": 0.47}, "in_the_perfect_crystal": [{"form": "in place of Si", "r²SCAN": {"site_without_the_guest": {"neighbours": "4 Si at a mean 2.36 Å", "Voronoi_volume_A3": 20.2}, "guest_to_neighbours_A": {"Si": [2.42, 2.42, 2.42, 2.42]}, "guest_Voronoi_volume_A3": 21.4, "largest_move_of_the_host_A": 0.06, "guest_Bader_charge_e": -1.17, "guest_Hirshfeld_moment_muB": 0.55, "cell_moment_muB": 3.0, "levels": [{"eV": 0.14, "filling": 1.0, "share_on_the_guest": 0.12, "share_within_3.2_A": 0.34}, {"eV": 0.5, "filling": 0.0, "share_on_the_guest": 0.17, "share_within_3.2_A": 0.48}, {"eV": 0.56, "filling": 0.0, "share_on_the_guest": 0.16, "share_within_3.2_A": 0.47}, {"eV": 0.59, "filling": 0.0, "share_on_the_guest": 0.16, "share_within_3.2_A": 0.47}]}, "HSE06": {"guest_Hirshfeld_moment_muB": 0.59, "levels": [{"eV": 0.15, "filling": 1.0, "share_on_the_guest": 0.11, "share_within_3.2_A": 0.33}, {"eV": 0.8, "filling": 0.0, "share_on_the_guest": 0.17, "share_within_3.2_A": 0.49}, {"eV": 0.86, "filling": 0.0, "share_on_the_guest": 0.17, "share_within_3.2_A": 0.49}, {"eV": 0.89, "filling": 0.0, "share_on_the_guest": 0.17, "share_within_3.2_A": 0.49}]}, "DD-PBE0": {"guest_Hirshfeld_moment_muB": 0.56}, "PBEsol": {"guest_Hirshfeld_moment_muB": 0.49}}], "at_the_boundary": [{"form": "in place of Si, 1.1 Å from the plane", "such_places_per_nm2": 1.8, "r²SCAN": {"site_without_the_guest": {"neighbours": "4 Si at a mean 2.33 Å", "Voronoi_volume_A3": 19.6}, "guest_to_neighbours_A": {"Si": [2.36, 2.39, 2.42, 2.48]}, "guest_Voronoi_volume_A3": 20.5, "largest_move_of_the_host_A": 0.23, "guest_Bader_charge_e": -1.23, "guest_Hirshfeld_moment_muB": 0.15, "cell_moment_muB": 1.0, "levels": [{"eV": 0.33, "filling": 1.0, "share_on_the_guest": 0.14, "share_within_3.2_A": 0.47}, {"eV": 0.65, "filling": 0.0, "share_on_the_guest": 0.13, "share_within_3.2_A": 0.45}, {"eV": 0.83, "filling": 0.0, "share_on_the_guest": 0.11, "share_within_3.2_A": 0.31}, {"eV": 0.91, "filling": 0.0, "share_on_the_guest": 0.08, "share_within_3.2_A": 0.25}], "segregation_energy_eV": -0.99}, "HSE06": {"guest_Hirshfeld_moment_muB": 0.16, "levels": [{"eV": 0.42, "filling": 1.0, "share_on_the_guest": 0.14, "share_within_3.2_A": 0.48}, {"eV": 0.98, "filling": 0.0, "share_on_the_guest": 0.13, "share_within_3.2_A": 0.46}, {"eV": 1.18, "filling": 0.0, "share_on_the_guest": 0.11, "share_within_3.2_A": 0.31}, {"eV": 1.27, "filling": 0.0, "share_on_the_guest": 0.08, "share_within_3.2_A": 0.25}]}, "DD-PBE0": {"guest_Hirshfeld_moment_muB": 0.15}, "PBEsol": {"guest_Hirshfeld_moment_muB": 0.14}}, {"form": "in place of Si, 1.3 Å from the plane", "such_places_per_nm2": 1.8, "r²SCAN": {"site_without_the_guest": {"neighbours": "4 Si at a mean 2.41 Å", "Voronoi_volume_A3": 21.8}, "guest_to_neighbours_A": {"Si": [2.42, 2.47, 2.48, 2.48]}, "guest_Voronoi_volume_A3": 22.7, "largest_move_of_the_host_A": 0.18, "guest_Bader_charge_e": -0.99, "guest_Hirshfeld_moment_muB": 0.2, "cell_moment_muB": 1.0, "levels": [{"eV": 0.01, "filling": 1.0, "share_on_the_guest": 0.15, "share_within_3.2_A": 0.41}, {"eV": 0.36, "filling": 0.0, "share_on_the_guest": 0.17, "share_within_3.2_A": 0.46}, {"eV": 0.5, "filling": 0.0, "share_on_the_guest": 0.16, "share_within_3.2_A": 0.44}, {"eV": 0.62, "filling": 0.0, "share_on_the_guest": 0.16, "share_within_3.2_A": 0.44}], "segregation_energy_eV": -0.94}}, {"form": "in place of Si, 1.2 Å from the plane (the roomiest site)", "such_places_per_nm2": 1.8, "r²SCAN": {"site_without_the_guest": {"neighbours": "4 Si at a mean 2.42 Å", "Voronoi_volume_A3": 22.9}, "guest_to_neighbours_A": {"Si": [2.45, 2.47, 2.5, 2.5]}, "guest_Voronoi_volume_A3": 24.0, "largest_move_of_the_host_A": 0.19, "guest_Hirshfeld_moment_muB": 0.19, "cell_moment_muB": 1.0, "levels": [{"eV": 0.02, "filling": 1.0, "share_on_the_guest": 0.14, "share_within_3.2_A": 0.37}, {"eV": 0.36, "filling": 0.0, "share_on_the_guest": 0.16, "share_within_3.2_A": 0.44}, {"eV": 0.4, "filling": 0.0, "share_on_the_guest": 0.18, "share_within_3.2_A": 0.45}, {"eV": 0.54, "filling": 0.0, "share_on_the_guest": 0.18, "share_within_3.2_A": 0.45}], "segregation_energy_eV": -0.93}}, {"form": "in place of Si, 0.9 Å from the plane", "such_places_per_nm2": 1.8, "r²SCAN": {"site_without_the_guest": {"neighbours": "4 Si at a mean 2.36 Å", "Voronoi_volume_A3": 20.5}, "guest_to_neighbours_A": {"Si": [2.39, 2.39, 2.44, 2.49]}, "guest_Voronoi_volume_A3": 21.2, "largest_move_of_the_host_A": 0.21, "guest_Hirshfeld_moment_muB": 0.15, "cell_moment_muB": 1.0, "levels": [{"eV": 0.17, "filling": 1.0, "share_on_the_guest": 0.13, "share_within_3.2_A": 0.43}, {"eV": 0.48, "filling": 0.0, "share_on_the_guest": 0.13, "share_within_3.2_A": 0.43}, {"eV": 0.78, "filling": 0.0, "share_on_the_guest": 0.13, "share_within_3.2_A": 0.38}, {"eV": 0.86, "filling": 0.0, "share_on_the_guest": 0.12, "share_within_3.2_A": 0.34}], "segregation_energy_eV": -0.87}}, {"form": "in place of Si, 1.1 Å from the plane", "such_places_per_nm2": 1.8, "r²SCAN": {"site_without_the_guest": {"neighbours": "4 Si at a mean 2.31 Å", "Voronoi_volume_A3": 19.7}, "guest_to_neighbours_A": {"Si": [2.34, 2.38, 2.39, 2.47]}, "guest_Voronoi_volume_A3": 21.2, "largest_move_of_the_host_A": 0.29, "guest_Hirshfeld_moment_muB": 0.16, "cell_moment_muB": 1.0, "levels": [{"eV": -0.16, "filling": 1.0, "share_on_the_guest": 0.07, "share_within_3.2_A": 0.23}, {"eV": -0.11, "filling": 1.0, "share_on_the_guest": 0.08, "share_within_3.2_A": 0.28}, {"eV": 0.36, "filling": 1.0, "share_on_the_guest": 0.14, "share_within_3.2_A": 0.44}, {"eV": 0.7, "filling": 0.0, "share_on_the_guest": 0.14, "share_within_3.2_A": 0.43}], "segregation_energy_eV": -0.85}}, {"form": "in place of Si, 2.2 Å from the plane", "such_places_per_nm2": 1.8, "r²SCAN": {"site_without_the_guest": {"neighbours": "4 Si at a mean 2.36 Å", "Voronoi_volume_A3": 20.2}, "guest_to_neighbours_A": {"Si": [2.37, 2.43, 2.43, 2.45]}, "guest_Voronoi_volume_A3": 21.1, "largest_move_of_the_host_A": 0.28, "guest_Bader_charge_e": -1.17, "guest_Hirshfeld_moment_muB": 0.05, "cell_moment_muB": 0.33, "levels": [{"eV": 0.31, "filling": 0.7, "share_on_the_guest": 0.13, "share_within_3.2_A": 0.41}, {"eV": 0.41, "filling": 0.3, "share_on_the_guest": 0.13, "share_within_3.2_A": 0.42}, {"eV": 0.77, "filling": 0.0, "share_on_the_guest": 0.12, "share_within_3.2_A": 0.39}, {"eV": 0.79, "filling": 0.0, "share_on_the_guest": 0.12, "share_within_3.2_A": 0.38}], "segregation_energy_eV": -0.82}}, {"form": "in place of Si, 1.7 Å from the plane (the tightest site)", "such_places_per_nm2": 1.8, "r²SCAN": {"site_without_the_guest": {"neighbours": "4 Si at a mean 2.33 Å", "Voronoi_volume_A3": 19.0}, "guest_to_neighbours_A": {"Si": [2.37, 2.37, 2.41, 2.47]}, "guest_Voronoi_volume_A3": 19.8, "largest_move_of_the_host_A": 0.23, "guest_Hirshfeld_moment_muB": 0.16, "cell_moment_muB": 1.0, "levels": [{"eV": 0.22, "filling": 1.0, "share_on_the_guest": 0.13, "share_within_3.2_A": 0.44}, {"eV": 0.57, "filling": 0.0, "share_on_the_guest": 0.14, "share_within_3.2_A": 0.47}, {"eV": 0.78, "filling": 0.0, "share_on_the_guest": 0.11, "share_within_3.2_A": 0.39}, {"eV": 0.85, "filling": 0.0, "share_on_the_guest": 0.1, "share_within_3.2_A": 0.36}], "segregation_energy_eV": -0.52}}], "lowest_form": {"segregation_energy_eV": {"r²SCAN": -0.99, "HSE06": -1.12, "DD-PBE0": -1.02, "PBEsol": -0.95}, "agreement": "The methods agree on the sign. In r²SCAN, HSE06, DD-PBE0 and PBEsol the boundary binds the guest. They span 0.17 eV, or 15% of the largest."}, "structure": {"about": "The lowest form at the boundary, relaxed in r²SCAN, in Å, from the guest outwards. The boundary is normal to z.", "cell": [[12.573, -5.88, 0.0], [3.143, 11.761, 0.0], [0.0, 0.0, 30.667]], "atoms": "Au 0.00 0.00 0.00; Si 1.07 1.94 -0.80; Si -0.02 0.58 2.32; Si 0.91 -2.21 -0.40; Si -2.24 -0.92 0.53; Si 0.16 1.36 -2.98; Si -2.33 0.64 2.23; Si 0.80 -1.55 2.90; Si -3.05 -0.44 -1.62; Si 0.02 -3.23 1.47; Si 0.07 -2.55 -2.51; Si 3.21 -1.96 0.01; Si 3.38 1.82 -0.86; Si -2.20 1.27 -3.04; Si 0.20 3.96 0.06; Si 0.89 -0.76 -3.80; Si -2.30 -3.17 1.19; Si -2.29 -2.51 -2.43; Si 0.89 2.33 3.49; Si 4.00 -0.35 -1.55; Si 3.15 -1.62 2.51; Si -3.09 2.68 1.45; Si -2.08 3.80 -0.33; Si 0.01 4.30 2.56; Si 3.24 -0.77 -3.77; Si 4.09 2.86 1.15; Si -3.03 3.37 -2.42; Si 3.23 2.30 3.33; Si -3.03 -4.12 -0.87; Si -3.18 0.10 4.31; Si 0.04 -1.98 5.06; Si 0.90 3.01 -4.52; Si -5.39 -0.34 -1.52; Si 3.91 0.12 4.03; Si 0.91 -4.64 -3.13; Si -2.32 4.26 3.00; Si 4.02 -4.02 -0.94; Si 0.87 -5.23 2.28; Si -2.31 -1.99 4.92; Si 0.88 5.55 -1.55; Si -3.07 -3.62 3.40; Si 4.08 3.41 -2.43; Si 0.05 1.81 5.66; Si -3.00 0.85 -5.23; Si 0.11 -1.20 -5.98; Si -5.39 2.85 1.14; Si -3.05 -2.93 -4.59; Si 0.10 5.10 -3.77; Si 3.26 2.97 -4.58; Si 3.27 -4.50 -3.13; Si -6.10 -1.98 0.04; Si 4.04 -3.56 3.50; Si -2.32 1.75 5.76; Si -6.18 1.79 -0.84; Si 0.83 -0.28 6.45; Si 0.07 -6.30 -1.68; Si -2.24 -1.24 -6.02; Si 6.33 -0.43 -1.68; Si -3.05 5.85 0.16; Si 0.97 -6.61 0.43; Si 3.19 -5.39 2.40; Si 4.04 0.87 -5.30; Si 3.23 -5.90 0.16; Si 4.04 -2.84 -4.58; Si -2.25 5.11 -3.81; Si -5.38 -4.04 -0.94; Si -5.40 3.37 -2.41; Si -5.50 0.12 4.04; Si -6.24 -1.63 2.55; Si 3.17 -0.30 6.30; Si 0.82 -4.10 5.72; Si 6.39 2.71 1.48; Si -3.10 3.86 5.12; Si 0.11 2.60 -6.71; Si -0.04 -5.79 4.31; Si -6.16 -0.76 -3.76; Si 0.78 5.99 4.09; Si 0.11 -5.05 -5.30; Si -5.40 -3.60 3.54; Si -6.19 2.30 3.34; Si -5.33 5.15 0.43; Si 3.98 3.88 4.93; Si -3.10 6.36 2.40; Si 0.89 0.50 -7.41; Si -2.24 2.55 -6.67; Si 0.89 -3.32 -6.69; Si 7.15 0.67 2.26; Si 6.24 0.10 4.29; Si -5.37 0.88 -5.28; Si -5.41 -2.85 -4.58; Si -2.25 -5.02 -5.30; Si 3.19 -4.06 5.67; Si 6.43 3.39 -2.45; Si 7.19 1.27 -3.09; Si 0.82 3.49 7.12; Si -3.11 -2.43 7.10; Si 3.25 -3.27 -6.75; Si -3.03 4.67 -5.99; Si 3.25 0.48 -7.51; Si -6.17 2.97 -4.59; Si -5.45 3.89 4.93; Si 6.40 0.85 -5.27; Si 0.02 5.57 6.34; Si -3.03 7.25 -3.12; Si 3.95 -2.38 7.11; Si 3.18 3.45 7.10; Si -3.11 1.33 7.92; Si 4.05 4.63 -6.04; Si 0.04 -0.72 8.63; Si 4.06 -6.63 -3.82; Si -2.32 5.59 6.47; Si 3.96 1.36 7.83; Si -6.26 -0.30 6.30; Si -3.03 -1.66 -8.21; Si -2.32 -0.78 8.59; Si 4.19 -7.95 -0.34; Si 4.00 -7.47 3.01; Si 0.04 -4.52 7.89; Si -5.48 -2.38 7.11; Si 0.90 4.25 -8.21; Si 7.09 1.74 5.76; Si 4.04 -1.62 -8.23; Si -5.38 4.64 -6.03; Si -2.32 -4.52 7.83; Si 0.11 0.09 -9.58; Si -3.04 2.12 -8.85; Si 0.10 -3.76 -8.86; Si -5.47 1.36 7.82; Si -6.17 0.48 -7.49; Si -6.19 -3.27 -6.75; Si 3.97 -6.16 6.46; Si 0.82 -2.84 9.33; Si 0.03 3.06 9.30; Si 3.26 4.21 -8.22; Si 6.32 -2.43 7.10; Si 0.11 6.35 -7.51; Si 3.26 -7.08 -5.99; Si -2.26 0.03 -9.65; Si 3.19 -7.91 5.12; Si -5.39 -1.62 -8.23; Si 4.04 -5.38 -7.42; Si -2.24 -3.74 -9.02; Si -2.25 6.38 -7.42; Si -3.11 7.68 5.69; Si -2.32 3.04 9.34; Si 4.05 2.13 -9.03; Si 7.18 2.56 -6.70; Si 0.82 0.98 10.06; Si 6.32 1.33 7.92; Si 3.18 -2.81 9.30; Si 0.88 -2.02 -10.21; Si -3.11 5.16 8.64; Si 6.40 -1.66 -8.21; Si 3.18 0.96 10.04; Si -5.38 2.14 -9.02; Si 0.83 -6.64 8.57; Si 0.09 3.83 -10.39; Si 3.23 -2.05 -10.40; Si 6.38 2.12 -8.87; Si -2.26 3.86 -10.20; Si 0.97 1.74 -11.03; Si -3.10 -1.20 10.76; Si 0.88 -5.85 -9.65; Si 3.18 -6.60 8.63; Si -5.46 5.10 8.59; Si 3.97 -1.13 10.74; Si -6.26 -2.81 9.30; Si -3.10 -4.92 10.04; Si 3.26 -5.79 -9.57; Si -3.03 5.97 -9.58; Si 0.83 4.75 10.74; Si -6.25 0.96 10.04; Si 3.96 -4.89 10.06; Si 3.29 1.72 -11.29; Si 0.04 -3.28 11.51; Si -5.46 -1.13 10.74; Si 7.11 3.04 9.33; Si 3.19 4.69 10.74; Si -3.10 2.60 11.52; Si -3.12 -0.46 -11.81; Si -2.31 -3.27 11.57; Si 0.02 0.56 12.24; Si -6.20 -2.05 -10.40; Si -2.99 -4.16 -11.28; Si -2.32 6.86 10.07; Si -2.34 0.46 12.22; Si 4.11 -4.14 -11.03; Si 3.98 2.61 11.55; Si 6.33 -1.20 10.76; Si -5.40 5.91 -9.65; Si 0.10 -2.44 -12.33; Si 3.97 -0.46 -11.99; Si -6.13 1.72 -11.28; Si 0.83 -1.54 12.90; Si -5.45 2.61 11.56; Si 0.06 1.17 -13.07; Si -3.04 3.44 -12.33; Si 0.83 5.42 -11.97; Si -5.46 -0.46 -11.98; Si -2.26 1.34 -12.93; Si -2.24 -2.42 -12.78; Si 0.81 -5.42 12.21; Si 3.20 -1.54 12.92; Si 6.33 2.60 11.51; Si 6.31 -0.46 -11.81; Si 0.02 -6.34 -11.81; Si 4.02 -7.90 -10.21; Si -2.17 7.62 -11.03; Si 0.06 4.34 12.92; Si 3.17 -5.32 12.24; Si 0.88 -4.54 -12.93; Si -2.32 4.34 12.90; Si 4.05 3.46 -12.79; Si 0.87 2.26 13.66; Si 0.86 -0.86 -13.87; Si 7.09 0.46 12.22; Si -3.12 6.44 12.24; Si 3.21 -4.71 -13.07; Si -5.38 3.46 -12.78; Si 6.39 3.44 -12.34; Si 3.20 2.19 13.79; Si -6.23 -1.54 12.92; Si 3.17 -1.00 -14.19; Si -3.09 -3.69 13.80; Si 4.02 -3.62 13.66; Si -3.13 -0.01 14.40; Si 7.17 1.35 -12.93; Si -2.28 5.02 -13.86; Si 0.03 4.88 -14.18; Si 3.95 0.06 14.48; Si -0.03 2.57 -14.90; Si -0.10 -1.96 15.00; Si -5.41 -3.62 13.66; Si -3.08 7.05 -13.07; Si -6.23 2.19 13.80; Si 3.97 -7.42 12.90; Si -2.30 1.86 -15.17; Si -5.48 0.06 14.49; Si -6.26 -1.00 -14.19; Si 0.02 -5.88 14.39; Si 3.11 -3.31 -14.90; Si -2.38 -2.06 -15.30; Si 0.80 5.94 14.49; Si 6.30 0.00 14.40; Si 0.84 -4.02 -15.17; Si -3.24 3.92 15.00; Si 4.00 -6.74 -13.86; Si 3.90 3.82 -15.30; Si -6.31 -3.31 -14.90; Si -5.53 3.82 -15.30; Si 7.13 1.86 -15.17; Si 3.04 -7.84 15.00"}, "run_times": ["relaxations with the learned potential PET-MAD, which propose the guest's sites, 2 runs (216 to 252 atoms): 67 to 371 s each on 16 vCPUs (AMD EPYC).", "r²SCAN relaxation, 3 runs (216 to 252 atoms): 128 to 230 s each on 8 vCPUs (AMD EPYC).", "r²SCAN relaxation, 10 runs (216 to 252 atoms): 522 to 3,380 s each on 16 vCPUs (AMD EPYC, Intel Xeon).", "r²SCAN relaxation, 13 runs (216 to 252 atoms): 21 to 120 s each on one H200.", "r²SCAN relaxation (216 atoms): 89 s on one H100.", "r²SCAN single point, with a search for lower electronic states, in the DFT code, 2 runs (216 atoms): 161 to 621 s each on 16 vCPUs (AMD EPYC).", "r²SCAN band edges of the perfect crystal (2 atoms): 3 s on 16 vCPUs (AMD EPYC).", "HSE06 stresses of the perfect crystal, for its lattice, in the DFT code (2 atoms): 7 s on 16 vCPUs (AMD EPYC).", "HSE06 single point, with a search for lower electronic states, in the DFT code, 3 runs (216 to 252 atoms): 29 to 43 s each on one H100.", "HSE06 single point, with a search for lower electronic states, in the DFT code (216 atoms): 25 s on one H200.", "HSE06 band edges of the perfect crystal (2 atoms): 6 s on 16 vCPUs (AMD EPYC).", "r²SCAN electronic permittivity of the perfect crystal (2 atoms): 3 s on 16 vCPUs (AMD EPYC).", "DD-PBE0 stresses of the perfect crystal, for its lattice, in the DFT code (2 atoms): 12 s on 16 vCPUs (AMD EPYC).", "DD-PBE0 single point, with a search for lower electronic states, in the DFT code, 4 runs (216 to 252 atoms): 26 to 35 s each on one H200.", "DD-PBE0 band edges of the perfect crystal (2 atoms): 7 s on 16 vCPUs (AMD EPYC).", "PBEsol stresses of the perfect crystal, for its lattice, in the DFT code (2 atoms): 3 s on 16 vCPUs (AMD EPYC).", "PBEsol single point, with a search for lower electronic states, in the DFT code, 2 runs (216 atoms): 277 to 965 s each on 8 vCPUs (AMD EPYC).", "PBEsol band edges of the perfect crystal (2 atoms): 5 s on 16 vCPUs (AMD EPYC).", "r²SCAN single point, with a search for lower electronic states, in the DFT code, 7 runs (252 atoms): 14 to 37 s each on one H200.", "r²SCAN single point, with a search for lower electronic states, in the DFT code, 2 runs (252 atoms): 29 to 40 s each on one H100.", "PBEsol single point, with a search for lower electronic states, in the DFT code, 2 runs (252 atoms): 11 to 27 s each on one H200."]}